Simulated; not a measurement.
{"formula": "RaMn2F6", "space_group": "P-31m", "property": "orbital make-up of the electronic states", "method": {"name": "r²SCAN+U (U = 1.7 eV on Mn), with Löwdin's projections of the states", "program": "our DFT code", "known_error": "In our tests on eleven compounds of Cr to Ni, VASP's U, which acts on other orbitals than our DFT code's, gave the d states 1 to 9 points more of the valence edge, in one made the lowest empty state another band's, and moved the d states' centre up by up to 0.4 eV and the anion's p down by up to 0.6 in the five where those were compared, while another choice of orbitals often changes a share by 10 to 60% of itself."}, "notes": ["Our DFT code projects the states on free atoms' orbitals, made orthogonal by Löwdin's method, and our own script averages over energy, so counts and shares are approximate.", "A shell's centre is the mean energy of the middle 80% of its filled states, over all its element's atoms, and its marks are the means around their 10% and 90% points. Its count includes its share of the bonds, so a formally empty shell has one too.", "What a shell has below the lowest energy that is counted, as in the 2s bands of N, O and F, is left out, so its count can be short.", "Energies are from the valence-band top, and states are counted down to −12 eV. A shell may have gaps between its marks, so its centre is a mean and needn't be a level. Weight in a distant band can pull a mark far out, and the centre too.", "The U lowers the filled states of the shell that it acts on and raises the empty ones, so these figures depend on its size.", "The shares of the highest filled and the lowest empty state are means over any states that are degenerate with them. Those within 0.3 eV can differ, since a flatter band nearby can outweigh that state.", "The empty d shell of Ra is projected on for the shares, and not for the counts.", "The d shell of Ra is wide enough to take in part of the neighbours' states, so its weight in the filled states can be too high.", "The values leave out spin–orbit coupling.", "The remaining notes are on the crystal's structure and ground state.", "Nearly all the compounds of Ra from which the hull is built are copies of like elements' compounds, so a missing competing phase is likelier than usual.", "In our tests on five chlorides and bromides, the gap in r²SCAN with a U was up to 1.5 eV too narrow. We have tested no fluoride, whose gap may be several eV too narrow.", "r²SCAN+U can choose the wrong magnetic order, or give one to a crystal that really has none."], "caution": "Some of these results are doubtful; see the notes after them.", "values": {"filled_shells": {"Mn 3d": {"electrons_per_atom": 5.1, "centre_eV": -1.89, "lower_mark_eV": -5.2, "upper_mark_eV": -0.3}, "F 2p": {"electrons_per_atom": 5.8, "centre_eV": -4.39, "lower_mark_eV": -5.5, "upper_mark_eV": -3.1}}, "shares_within_0.3_eV_of_the_valence_band_top_percent": {"Mn 3d": 68, "F 2p": 30, "Ra 6d": 1, "the rest": 1}, "shares_within_0.3_eV_of_the_conduction_band_bottom_percent": {"F 2p": 2, "the rest": 97}, "shares_of_the_highest_filled_state_percent": {"Mn 3d": 66, "F 2p": 33, "the rest": 1}, "shares_of_the_lowest_empty_state_percent": {"F 2p": 1, "the rest": 99}, "other_spins_edge_below_the_valence_band_top_eV": 3.33, "other_spins_edge_above_the_conduction_band_bottom_eV": 0.58, "top_and_bottom_have_opposite_spins": false}, "structure": {"cell": {"a": 5.629, "c": 5.697}, "sites": [["Ra", "1a", 0, 0, 0], ["Mn", "2d", "1/3", "2/3", 0.5], ["F", "6k", 0.3783, 0, 0.2933]], "relaxed_in": "r²SCAN+U (U = 1.7 eV on Mn)", "starting_structure": "a guess, made by putting other elements into another crystal's structure, with its cell estimated from like compounds, by learned potentials and a fit to DFT's volumes"}, "ground_state": {"method": "r²SCAN+U", "program": "our DFT code", "energy_above_hull_meV_per_atom": 29, "magnetic_order": "ferromagnetic", "kind_of_order_is_decided_in_this_method": false}, "notes_on_the_results": {"notes": ["The rest of the states lies in shells that aren't named, such as most elements' outer s, or in no orbital, as between the atoms. At the conduction-band bottom it is so large that the named shells are a poor description. Most metals' empty p shells aren't projected on, so their neighbours' counts and shares take in part of that weight.", "The remaining notes are on the crystal's structure and ground state.", "The magnetic order is undecided, since the lowest states are too close to rank with confidence.", "The gap depends on the order: in r²SCAN+U and on the same k-points, another state, with opposed spins and no net moment, has a gap that is 0.24 eV wider."]}, "run_times": {"this_property": ["Our DFT code, r²SCAN+U single point with density of states, 2 runs (9 atoms, 5×5×5 k-mesh, 1,440-point k-mesh for the density of states, spin-polarised): 12 to 30 s each on 16 vCPUs.", "Of these, the runs added for the analysis of the shells (methods run: r²SCAN+U) used 3.2 vCPU-minutes.", "Of these, the runs added for the analysis of the band edges (methods run: r²SCAN+U) used 8.0 vCPU-minutes.", "A calculation may also rest on runs that weren't added for it."]}}